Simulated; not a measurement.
{"formula": "SrAu2Ga", "space_group": "R-3m", "property": "Mössbauer parameters", "of": {"nucleus": "197Au"}, "method": {"name": "r²SCAN", "program": "dft", "known_error": "Those of linear gold(I) were 11 to 38% too small, and those of square-planar gold(III) up to 1.9 mm/s off, most of all where the measured one is near zero."}, "notes": ["Spin–orbit coupling is left out, which can move the gradients at and beside Au. In our tests it moved some heavy elements' by next to nothing, and Bi's in Bi₂Se₃ by over half.", "The line was fitted to shifts from −1.47 to +2.45 mm/s, so one outside that range may be further off."], "values": {"sites": {"Au": {"isomer_shift_mm_per_s": null, "quadrupole_splitting_mm_per_s": 2.4, "Vzz_1e21_V_per_m2": 22.6, "asymmetry": 0, "Vzz_axis": "along c"}}}, "structure": {"cell": {"a": 4.509, "c": 16.16}, "sites": [["Sr", "3a", 0, 0, 0], ["Au", "6c", 0, 0, 0.2053], ["Ga", "3b", 0, 0, 0.5]], "relaxed_in": "r²SCAN", "starting_structure": "a calculated one from the Alexandria database"}, "ground_state": {"method": "r²SCAN", "program": "dft", "energy_above_hull_meV_per_atom": 87, "magnetic_order": "none"}, "notes_on_the_results": {"notes": ["The parameters are for atoms at rest. Velocities are for the γ ray of 77.3 keV. The splitting has the sign of eQVzz, for the ground level's tabulated quadrupole moment Q of +547 mb (Stone, IAEA, INDC(NDS)-0833, 2021).", "At Au the isomer shift comes out as +4.14 mm/s.", "By Löwdin's projections in the DFT code, Au's d orbitals hold 9.65 electrons, and dxy + dx²−y² − (dxz + dyz)/2 − dz² is −0.05, with z along the axis of Vzz. These counts move charge from anions to cations, so they compare only between sites with like neighbours, and to about 0.03 electron. A positive imbalance makes Vzz more positive, but uneven p orbitals, which aren't counted, often outweigh it.", "The isomer shift is against a source in Pt, from the density at the nucleus by a straight line that is fitted to the measured shifts of 12 sites. It misses those by nearly a fifth of their range, so the shift isn't given as a value.", "The remaining notes are on the crystal's structure and ground state.", "Another structure of this formula, one from Alexandria in space group Pnma, lies 56 meV per atom below the crystal."]}, "run_times": {"this_property": ["r²SCAN single point with electric field gradients (4 atoms, 12,800 k-points): 61 s on 4 vCPUs (Intel Xeon).", "r²SCAN single point with electric field gradients on a coarser k-mesh as a check (4 atoms, 5,324 k-points): 71 s on 4 vCPUs (Intel Xeon).", "r²SCAN single point (4 atoms, 2,560 k-points): 36 s on 4 vCPUs (Intel Xeon).", "Together these used 11 vCPU-minutes."]}}